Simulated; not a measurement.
{"formula": "LiO2", "space_group": "Pbca", "property": "refractive index and optical absorption", "method": {"name": "r²SCAN by independent particles, moved to HSE06's gap, without excitons, local fields, phonons or spin–orbit coupling", "program": "dft", "known_error": "We have no test on magnets, and in our tests on 54 other crystals with direct gaps over 1.2 eV, it missed the refractive index measured below the gap by 3% on average."}, "notes": ["The onsets share the error of HSE06's gap. We have no test on such magnets, and in our tests on 44 magnetic insulators of 3d metals HSE06 missed the measured gap by 0.7 eV on average.", "Coordinates of k are in the reciprocal axes of the conventional cell.", "The remaining notes are on the crystal's structure and ground state.", "Where the moments lie on non-metals, the gap in r²SCAN can be far narrower than a hybrid functional's.", "r²SCAN can choose the wrong magnetic order, or give one to a crystal that really has none."], "caution": "Some of these results are doubtful; see the notes after them.", "values": {"refractive_index_at_long_wavelengths": 1.7, "electronic_permittivity": 2.89, "refractive_index_at_589_nm": 1.88, "refractive_index_at_589_nm_by_polarisation": {"along a": 2.0, "along b": 1.95, "along c": 1.69}, "birefringence_at_long_wavelengths": 0.156, "birefringence_at_589_nm": 0.305, "abbe_number": null, "onset_of_direct_absorption_at_1_per_μm_eV": 2.31, "onset_above_band_gap_eV": 0.17, "onset_of_direct_absorption_at_10_per_μm_eV": 2.52, "direct_absorption_at_589_nm_per_μm": 0, "efficiency_of_an_ideal_solar_cell_0.5_μm_thick_by_direct_absorption_percent": 14.9}, "structure": {"cell": {"a": 4.797, "b": 4.857, "c": 4.929}, "sites": [["Li", "4a", 0, 0, 0], ["O", "8c", 0.0882, 0.0932, 0.451]], "relaxed_in": "r²SCAN", "starting_structure": "a guess, made by putting other elements into another crystal's structure, and relaxing or resizing it with learned potentials"}, "ground_state": {"method": "r²SCAN", "program": "dft", "energy_above_hull_meV_per_atom": 79, "magnetic_order": "antiferromagnetic", "kind_of_order_is_decided_in_this_method": false}, "notes_on_the_results": {"notes": ["Every transition is moved up by 1.80 eV, which makes the least direct gap 2.27 eV, as in HSE06. The band gap in HSE06 is 2.14 eV, and without phonons nothing is absorbed between the two.", "The transition across r²SCAN's least direct gap, at the zone-boundary point k = (0, 0, 0.5), is forbidden or nearly so: its Kane energy 2|p|²/m is under 0.01 eV. No transition at that point up to 3.0 eV higher has a mean Kane energy of 1 eV.", "The polarisations' onsets lie close together: their spread, from where one reaches 1 per μm to where all do, is 0.08 eV.", "Up to 9 eV, the mean ε₂, smoothed, has peaks of 1.7 at 2.8 eV, 2.6 at 4.3 eV, 6.7 at 7.4 eV and 0.47 at 8.5 eV.", "The mean index rises by 0.1768 from 656 to 486 nm, for an Abbe number of 5.0, which doesn't count, since the crystal absorbs at or near those wavelengths.", "Sunlight (AM1.5G) offers 11.7 mA/cm² above the band gap of 2.14 eV, of which a film 500 nm thick on a mirror, with no reflection at its front, absorbs 8.9 by direct transitions. With only the radiative loss of a perfect absorber with that gap, a film's efficiency would be 14.9%. That is as uncertain as the absorption near the edge.", "The shift exceeds the gap that it corrects, so the strength of the absorption near the edge is uncertain. Where that absorption is strong, the index is uncertain too, even at long wavelengths. In a magnet one shift for all transitions is crude, and those within an ion's own shell, which colour many such crystals, are missing. Local fields, which are strong in a molecule or a molecular ion, would lower the index most along its bonds, and can halve the birefringence.", "The remaining notes are on the crystal's structure and ground state.", "The crystal's relaxation began in space group Pa-3 with 12 atoms in the primitive cell, and didn't keep that symmetry.", "Another structure of this formula, one from the Materials Project in space group Pnnm, lies 39 meV per atom below the crystal.", "The magnetic order is undecided, since the lowest states are too close to rank with confidence."]}, "run_times": {"this_property": ["HSE06 single point with band energies (12 atoms, 54 k-points, bands at 6 k-points, spin-polarised): 25 s on 16 vCPUs (AMD EPYC).", "r²SCAN single point with independent-particle optics, 2 runs (12 atoms, 432 k-points, spin-polarised): 22 s (1 k-point for the optics, 14 empty bands) and 84 s (30 empty bands) on 16 vCPUs (AMD EPYC).", "Together these used 35 vCPU-minutes."]}}